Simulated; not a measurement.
{"formula": "YSnF7", "space_group": "P2_1/c", "property": "point defect", "of": {"defect": "interstitial H"}, "method": {"name": "DD-RSH-CAM supercell at one k-point, with the atoms held where r²SCAN left them after a search in PBEsol, and corrected for its size", "program": "VASP 6.6.1, with our DFT code for the band gap and the permittivities, and pydefect 0.10.1 for the correction", "known_error": "Hydrogen's levels were 0.13 eV from measured ones on average in eight semiconductors, though in wide gaps it came out deep where a shallow state is also seen."}, "notes": ["Charges from +1 to −1 were calculated, in a supercell of 72 atoms whose images lie 10.5 Å apart. There, at one mean-value k-point, away from Γ, VASP relaxed eleven defect structures with PBEsol, and then, with r²SCAN, the best at each charge that the defect held. A relaxation stops, often at its first step in the second functional, once it is predicted to gain under 4 meV more in the first or 8 meV in the second, and that gain is counted. One that runs out of steps may have up to 50 meV left. The size correction (after Kumagai and Oba) uses a static permittivity of 5.8 to 6.6 by axis.", "VASP then ran DD-RSH-CAM on three of the defect's structures and on the perfect cell, with the atoms held. Those are the states that were stable in r²SCAN or might become so, and the hybrid hasn't tested any other charge. The valence-band top is the perfect cell's highest level, moved by r²SCAN's step from its k-point to the true top, and the gap of 12.0 eV is DD-RSH-CAM's by our DFT code. These values leave out spin–orbit coupling, which hardly changes the ground state's gap. DD-RSH-CAM's share of exact exchange falls from 100% at short range to 46% at long range, which is the inverse of the crystal's electronic permittivity, and is half way between at 0.3 Å.", "Only its likeliest places were calculated, so a lower one may have been missed. Only the nearest neighbours are listed, so longer bonds may be left out.", "In our tests on seven alkali halides, DD-RSH-CAM's gap was within 0.45 eV of the measured one in five, and 0.8 and 1.3 eV too wide in the two fluorides. So this gap may be too wide, and levels may lie nearer one edge or both than is given.", "The remaining notes are on the crystal's structure and ground state.", "The gap of a halide in r²SCAN is typically 25 to 35% too narrow, by our tests."], "caution": "Some of these results are doubtful; see the notes after them.", "structure": {"cell": {"a": 8.868, "b": 5.563, "c": 11.966, "beta": 117.62}, "sites": [["Y", "4e", 0.1866, 0.2416, 0.2654], ["Sn", "4e", 0.2719, 0.7433, 0.0431], ["F", "4e", 0.0226, 0.7415, 0.9462], ["F", "4e", 0.0327, 0.5864, 0.7332], ["F", "4e", 0.2558, 0.5448, 0.1741], ["F", "4e", 0.2723, 0.0252, 0.1426], ["F", "4e", 0.2782, 0.055, 0.4553], ["F", "4e", 0.2908, 0.5492, 0.4171], ["F", "4e", 0.479, 0.2268, 0.3605]], "relaxed_in": "r²SCAN", "starting_structure": "a calculated one from the Materials Project"}, "values": {"host_band_gap_eV": 12.0, "stable_charges": [1, -1], "transition_levels": [{"charges": "+1/-1", "above_valence_band_eV": 8.86, "below_conduction_band_eV": 3.14}]}, "ground_state": {"method": "r²SCAN", "program": "our DFT code", "energy_above_hull_meV_per_atom": 0, "magnetic_order": "none"}, "notes_on_the_results": {"notes": ["As the Fermi level rises through the gap, the defect's charge goes from +1 to −1. (+1/−1) lies 8.86 eV above the valence-band top and 3.14 eV below the conduction-band bottom. It takes more than one electron at once (negative U), and there the charge 0 lies 0.55 eV higher.", "Counting from the valence-band top, the study from r²SCAN's energies, in HSE06's gap of 7.7 eV, has (+1/−1) at 5.68 eV. That puts (+1/−1) 1.99 eV below HSE06's conduction-band bottom.", "At a charge of +1, it has 2 F at 1.16 Å. At a charge of −1, it has 1 Sn at 1.71 Å, and one F atom has moved 0.9 Å away from it.", "At a charge of +1, DD-RSH-CAM leaves a force of 1.1 eV/Å, net of any in the perfect cell, on an atom, so that state might gain up to some tenths of an eV by relaxing."]}, "run_times": {"this_property": ["Our DFT code, r²SCAN DFPT permittivity and Born charges with their ground state (36 atoms, 24 k-points, further k-points of its own for the field's response): 40 s on 16 vCPUs (AMD EPYC).", "Our DFT code, RPA@r²SCAN dielectric matrix at one q-point with its ground state (36 atoms, 2 k-points, 2,182 empty bands, 100 eV screening cutoff): 4.5 min on 16 vCPUs (Intel Xeon).", "Our DFT code, DD-RSH-CAM single point (36 atoms, 12 k-points): 2.3 min on 16 vCPUs (Intel Xeon).", "Our DFT code, r²SCAN single point (36 atoms, 24 k-points): 19 s on 4 vCPUs (Intel Xeon).", "Our DFT code, HSE06 single point (36 atoms, 12 k-points): 1.7 min on 16 vCPUs (Intel Xeon).", "Our DFT code, r²SCAN single point with band energies (36 atoms, 48 k-points, bands at 4 k-points): 18 s on 16 vCPUs (Intel Xeon).", "Our DFT code, r²SCAN DFPT Γ-point phonons, permittivity and Born charges with their ground state (36 atoms, 24 k-points, further k-points of its own for the field's response): 2.0 min on 16 vCPUs (AMD EPYC).", "pydefect, finite-size charge corrections, 13 runs: 2 to 3 s each on 4 vCPUs (AMD EPYC), summing to 30 s.", "Its runs, timed or not, include those on the perfect crystal, and the semilocal search for the defect's structures."]}}